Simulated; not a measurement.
{"formula": "GdYAs2", "space_group": "R-3m", "property": "band gap", "method": {"name": "HSE06, without phonons or spin–orbit coupling", "program": "dft", "known_error": "In our tests HSE06 closed several narrow gaps, of up to 0.3 eV, and an optical one of 0.75 eV. A zero can also be false where the real crystal has a lower symmetry."}, "notes": ["The run keeps the crystal's symmetry, so it could miss a gap that needs orbitals or charges to order."], "caution": "The crystal's structure or ground state is in some doubt; see the notes after the results.", "values": {"band_gap_eV": 0.0}, "structure": {"cell": {"a": 4.124, "c": 20.21}, "sites": [["Gd", "3a", 0, 0, 0], ["Y", "3b", 0, 0, 0.5], ["As", "6c", 0, 0, 0.2493]], "relaxed_in": "r²SCAN+rVV10", "starting_structure": "a calculated one from the Alexandria database"}, "ground_state": {"method": "r²SCAN+rVV10", "program": "dft", "energy_above_hull_meV_per_atom": 0, "band_gap_eV": 0.0, "magnetic_order": "ferromagnetic", "kind_of_order_is_decided_in_this_method": false}, "notes_on_the_results": {"notes": ["Neither spin has a gap at the Fermi level in HSE06.", "The remaining notes are on the crystal's structure and ground state.", "The magnetic order is undecided, since the lowest states are too close to rank with confidence.", "r²SCAN+rVV10 can choose the wrong magnetic order in a metal."]}, "run_times": {"this_property": ["HSE06 single point with band energies, 2 runs (4 atoms, 196 k-points, bands at 1 k-point, spin-polarised): 16 to 41 s each on 16 vCPUs.", "PBEsol+U single point, 2 runs (4 atoms, 36 k-points, spin-polarised): 2 s each on 4 vCPUs (AMD EPYC).", "PBEsol+U search for the lowest filling of the orbitals (4 atoms, 36 k-points, spin-polarised, light settings): 2 s on 4 vCPUs (AMD EPYC).", "Together these used 16 vCPU-minutes."]}}